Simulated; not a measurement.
{"material": "Mg(0001) on Ta₂C(0001) (anti-CdI₂ structure)", "family": "metal films on conducting carbides and nitrides", "design": {"metal": "Mg(0001)", "substrate": "Ta2C(0001)"}, "interface": "Mg(0001) on Ta₂C(0001) (anti-CdI₂ structure)", "metal_structure": "hcp", "model": "A clean film on a clean face, at 0 K. It is strained to a common cell with at least six of its atoms to a layer, and never to a smaller one or a multiple of that, even where the two lattices match, so it usually meets the face at many different sites. The work of adhesion is the work to part them, or twice the metal's surface energy if that is less. The contact angle follows from it by the Young–Dupré equation.", "method": "r²SCAN+rVV10 with PAW at 450 eV, in the DFT code. The learned potential PET-MAD searched for the face's reconstruction and the film's placing, and DFT relaxed the lowest that it found, with the ceramic's lower half held and the film's outer layers rigid. There is no dipole correction. Each material's crystal and surface energy, and an insulator's band edges, were calculated once beforehand, and aren't among this design's timed runs.", "check_against_measurements": {"summary": "The work of adhesion was compared with published wetting, mostly read at second hand (Samsonov 1980, Xiao 1996, Nicholas 1998, Frage 2002, and others). Nearly all is of liquid drops, whose works were divided by 0.78, the median ratio of the liquids' measured tensions to the calculated surface energies. Only six pairs on these crystals were scored, too few for a verdict. Changes between Ag, Cu, Co and Ni on TiN were 0.89 J/m² off, against 1.68 for predicting none. The one change of substrate was 2.7 J/m² off, against a single doubtful angle for Co on ZrN, so the least change is supported only for a change of metal. On TiN and TiC, Ag, Cu, Co and Sn came out 0.5 to 1.2 J/m² too high. Pairs that reacted in the laboratory or were disputed were left out, though some are allowed here, such as Co on TiC. The angle was not scored, and the height is unchecked. Those six are all on the rock salt structure. Two that were found later, Cu on Mo₂C and Ag on Ti₂SnC, were missed by 0.1 and 0.2 J/m². The second was calculated to wet fully, so its value is just twice silver's surface energy. The other structures are unchecked, as are films of Sb, Bi and compounds.", "properties": {"work of adhesion": {"bar": "missed, with an error in a change of 1.30 J/m² where at most 0.45 was allowed, on 4 independent changes where 8 were needed", "least_change_taken_as_resolved": "1.5 J/m²"}}}, "caution": "Some of these results are doubtful; see the notes after them.", "work_of_adhesion_J_per_m2": 1.33, "work_to_part_J_per_m2": 2.76, "work_to_part_before_sides_relax_J_per_m2": 3.1, "work_to_part_by_PET_MAD_J_per_m2": 2.78, "given_back_as_sides_relax_J_per_m2": {"film": 0.33, "ceramic": 0.01}, "contact_angle_degrees": 0, "metal_surface_energy_J_per_m2": 0.66, "ceramic_surface_energy_mean_of_both_faces_J_per_m2": 3.41, "first_layer_above_highest_ceramic_atom_angstrom": 2.44, "first_layer_to_nearest_ceramic_atom": {"Mg–Ta": {"least_angstrom": 2.95, "mean_angstrom": 3.0, "film_atoms": 12, "film_atoms_near_the_least": 12, "near_means_within_angstrom": 0.35}, "Mg–C": {"least_angstrom": 4.0, "mean_angstrom": 4.06, "film_atoms": 12, "film_atoms_near_the_least": 12, "near_means_within_angstrom": 0.35}}, "in_the_top_angstrom_of_a_cell_of_the_bare_face": "1 Ta", "area_angstrom2": 108.4, "film_principal_strains": [0.0143, 0.0143], "angle_as_laid_between_film_shortest_in_plane_bond_and_face_shortest_repeat_degrees": 16.1, "k_mesh": [3, 3, 1], "crystals": ["Ta₂C is indexed in P-3m1, with a = 3.103 Å, c = 4.933 Å, as DFT relaxed it. It started from the Crystallography Open Database's entry 8101059, which PET-MAD relaxed first."], "structure_relaxed_by_PET_MAD": {"cell_angstrom": [[3.103, -10.748, 0.0], [10.86, -2.687, 0.0], [0.0, 0.0, 28.686]], "elements": ["Ta", "Ta", "Ta", "Ta", "Ta", "Ta", "Ta", "Ta", "Ta", "Ta", "Ta", "Ta", "Ta", "C", "C", "C", "C", "C", "C", "C", "C", "C", "C", "C", "C", "C", "Ta", "Ta", "Ta", "Ta", "Ta", "Ta", "Ta", "Ta", "Ta", "Ta", "Ta", "Ta", "Ta", "Ta", "Ta", "Ta", "Ta", "Ta", "Ta", "Ta", "Ta", "Ta", "Ta", "Ta", "Ta", "Ta", "C", "C", "C", "C", "C", "C", "C", "C", "C", "C", "C", "C", "C", "Ta", "Ta", "Ta", "Ta", "Ta", "Ta", "Ta", "Ta", "Ta", "Ta", "Ta", "Ta", "Ta", "Mg", "Mg", "Mg", "Mg", "Mg", "Mg", "Mg", "Mg", "Mg", "Mg", "Mg", "Mg", "Mg", "Mg", "Mg", "Mg", "Mg", "Mg", "Mg", "Mg", "Mg", "Mg", "Mg", "Mg", "Mg", "Mg", "Mg", "Mg", "Mg", "Mg", "Mg", "Mg", "Mg", "Mg", "Mg", "Mg", "Mg", "Mg", "Mg", "Mg", "Mg", "Mg", "Mg", "Mg", "Mg", "Mg", "Mg", "Mg"], "positions_angstrom": [[10.861, -9.854, 5.5], [7.758, -9.854, 5.5], [4.656, -9.854, 5.5], [9.31, -7.166, 5.5], [6.207, -7.166, 5.5], [3.104, -7.166, 5.5], [7.758, -4.479, 5.5], [4.656, -4.479, 5.5], [1.553, -4.479, 5.5], [6.207, -1.792, 5.5], [3.104, -1.792, 5.5], [10.861, -4.479, 5.5], [12.413, -12.541, 5.5], [12.412, -10.749, 6.71], [9.309, -10.749, 6.71], [6.206, -10.749, 6.71], [10.861, -8.062, 6.71], [7.758, -8.062, 6.71], [4.655, -8.062, 6.71], [9.309, -5.375, 6.71], [6.206, -5.375, 6.71], [3.104, -5.375, 6.71], [7.758, -2.688, 6.71], [4.655, -2.688, 6.71], [1.552, -2.688, 6.71], [0.001, -0.0, 6.71], [9.308, -8.957, 7.956], [6.206, -8.957, 7.956], [3.103, -8.957, 7.956], [7.757, -6.27, 7.956], [4.654, -6.27, 7.956], [12.411, -8.957, 7.956], [6.206, -3.583, 7.956], [3.103, -3.583, 7.956], [10.86, -6.27, 7.956], [7.757, -11.644, 7.956], [1.551, -0.896, 7.956], [9.308, -3.583, 7.956], [10.86, -11.644, 7.956], [10.86, -9.851, 10.401], [7.755, -9.852, 10.4], [4.652, -9.852, 10.401], [9.306, -7.165, 10.401], [6.21, -7.166, 10.398], [3.105, -7.17, 10.398], [7.76, -4.474, 10.397], [4.654, -4.478, 10.392], [1.546, -4.482, 10.397], [6.203, -1.783, 10.396], [3.096, -1.789, 10.396], [10.858, -4.477, 10.402], [12.41, -12.539, 10.4], [12.414, -10.753, 11.657], [9.302, -10.744, 11.658], [6.199, -10.748, 11.657], [10.86, -8.067, 11.66], [7.76, -8.059, 11.66], [4.663, -8.053, 11.662], [9.313, -5.371, 11.658], [6.218, -5.369, 11.638], [3.103, -5.385, 11.638], [7.747, -2.681, 11.658], [4.646, -2.679, 11.636], [1.554, -2.699, 11.66], [13.961, -13.435, 11.663], [9.306, -8.957, 12.904], [6.213, -8.96, 12.898], [3.116, -8.951, 12.895], [7.757, -6.256, 12.906], [4.676, -6.25, 12.882], [12.426, -8.964, 12.904], [6.182, -3.571, 12.875], [3.109, -3.607, 12.877], [10.855, -6.281, 12.9], [7.74, -11.652, 12.906], [1.544, -0.915, 12.896], [9.292, -3.574, 12.897], [10.85, -11.632, 12.896], [10.92, -9.789, 15.337], [12.44, -12.43, 15.28], [17.094, -9.896, 15.327], [13.816, -15.24, 15.297], [15.559, -12.662, 15.284], [18.643, -12.616, 15.34], [15.522, -17.924, 15.327], [17.077, -15.395, 15.324], [9.29, -12.521, 15.326], [17.218, -20.492, 15.316], [21.52, -17.871, 15.322], [12.35, -17.912, 15.341], [9.89, -10.797, 18.015], [12.248, -13.124, 18.101], [15.28, -11.932, 18.092], [11.57, -16.194, 18.012], [14.769, -15.17, 18.065], [17.752, -14.213, 18.018], [13.85, -18.353, 18.008], [16.969, -17.405, 17.988], [20.043, -16.637, 18.019], [12.886, -9.851, 18.027], [19.159, -19.646, 17.999], [18.444, -11.117, 18.012], [11.221, -9.39, 20.624], [13.548, -11.629, 20.624], [16.65, -10.734, 20.624], [12.772, -14.764, 20.624], [15.875, -13.869, 20.624], [18.978, -12.973, 20.624], [15.099, -17.004, 20.624], [18.202, -16.108, 20.624], [10.445, -12.525, 20.624], [17.426, -19.243, 20.624], [20.529, -18.347, 20.624], [11.996, -17.899, 20.624], [9.928, -10.734, 23.186], [12.255, -12.973, 23.186], [15.358, -12.077, 23.186], [11.479, -16.108, 23.186], [14.582, -15.212, 23.186], [17.685, -14.316, 23.186], [13.806, -18.347, 23.186], [16.909, -17.452, 23.186], [20.012, -16.556, 23.186], [13.031, -9.838, 23.186], [19.236, -19.691, 23.186], [18.46, -11.182, 23.186]]}, "structure_relaxed_by_DFT": {"cell_angstrom": [[3.103, -10.748, 0.0], [10.86, -2.687, 0.0], [0.0, 0.0, 28.686]], "elements": ["Ta", "Ta", "Ta", "Ta", "Ta", "Ta", "Ta", "Ta", "Ta", "Ta", "Ta", "Ta", "Ta", "C", "C", "C", "C", "C", "C", "C", "C", "C", "C", "C", "C", "C", "Ta", "Ta", "Ta", "Ta", "Ta", "Ta", "Ta", "Ta", "Ta", "Ta", "Ta", "Ta", "Ta", "Ta", "Ta", "Ta", "Ta", "Ta", "Ta", "Ta", "Ta", "Ta", "Ta", "Ta", "Ta", "Ta", "C", "C", "C", "C", "C", "C", "C", "C", "C", "C", "C", "C", "C", "Ta", "Ta", "Ta", "Ta", "Ta", "Ta", "Ta", "Ta", "Ta", "Ta", "Ta", "Ta", "Ta", "Mg", "Mg", "Mg", "Mg", "Mg", "Mg", "Mg", "Mg", "Mg", "Mg", "Mg", "Mg", "Mg", "Mg", "Mg", "Mg", "Mg", "Mg", "Mg", "Mg", "Mg", "Mg", "Mg", "Mg", "Mg", "Mg", "Mg", "Mg", "Mg", "Mg", "Mg", "Mg", "Mg", "Mg", "Mg", "Mg", "Mg", "Mg", "Mg", "Mg", "Mg", "Mg", "Mg", "Mg", "Mg", "Mg", "Mg", "Mg"], "positions_angstrom": [[10.861, -9.854, 5.5], [7.758, -9.854, 5.5], [4.656, -9.854, 5.5], [9.31, -7.166, 5.5], [6.207, -7.166, 5.5], [3.104, -7.166, 5.5], [7.758, -4.479, 5.5], [4.656, -4.479, 5.5], [1.553, -4.479, 5.5], [6.207, -1.792, 5.5], [3.104, -1.792, 5.5], [10.861, -4.479, 5.5], [12.413, -12.541, 5.5], [12.412, -10.749, 6.71], [9.309, -10.749, 6.71], [6.206, -10.749, 6.71], [10.861, -8.062, 6.71], [7.758, -8.062, 6.71], [4.655, -8.062, 6.71], [9.309, -5.375, 6.71], [6.206, -5.375, 6.71], [3.104, -5.375, 6.71], [7.758, -2.688, 6.71], [4.655, -2.688, 6.71], [1.552, -2.688, 6.71], [0.001, -0.0, 6.71], [9.308, -8.957, 7.956], [6.206, -8.957, 7.956], [3.103, -8.957, 7.956], [7.757, -6.27, 7.956], [4.654, -6.27, 7.956], [12.411, -8.957, 7.956], [6.206, -3.583, 7.956], [3.103, -3.583, 7.956], [10.86, -6.27, 7.956], [7.757, -11.644, 7.956], [1.551, -0.896, 7.956], [9.308, -3.583, 7.956], [10.86, -11.644, 7.956], [10.858, -9.852, 10.437], [7.753, -9.851, 10.437], [4.651, -9.853, 10.433], [9.307, -7.164, 10.438], [6.21, -7.166, 10.432], [3.103, -7.171, 10.432], [7.76, -4.472, 10.432], [4.653, -4.477, 10.415], [1.546, -4.483, 10.433], [6.201, -1.784, 10.432], [3.094, -1.79, 10.432], [10.857, -4.478, 10.434], [12.409, -12.538, 10.434], [12.411, -10.751, 11.674], [9.297, -10.745, 11.677], [6.194, -10.75, 11.674], [10.86, -8.067, 11.68], [7.758, -8.056, 11.679], [4.662, -8.049, 11.678], [9.309, -5.368, 11.676], [6.214, -5.366, 11.651], [3.104, -5.383, 11.652], [7.74, -2.68, 11.678], [4.643, -2.682, 11.651], [1.554, -2.703, 11.68], [13.959, -13.434, 11.677], [9.305, -8.955, 12.91], [6.211, -8.961, 12.902], [3.115, -8.953, 12.9], [7.758, -6.252, 12.909], [4.674, -6.242, 12.878], [12.427, -8.965, 12.907], [6.174, -3.578, 12.877], [3.118, -3.609, 12.881], [10.851, -6.278, 12.906], [7.736, -11.651, 12.907], [1.537, -0.914, 12.902], [9.294, -3.567, 12.902], [10.849, -11.63, 12.902], [10.909, -9.788, 15.373], [12.43, -12.424, 15.309], [17.103, -9.9, 15.361], [13.815, -15.234, 15.329], [15.55, -12.65, 15.312], [18.636, -12.602, 15.375], [15.497, -17.921, 15.363], [17.065, -15.364, 15.362], [9.282, -12.503, 15.364], [17.204, -20.493, 15.354], [21.541, -17.868, 15.367], [12.354, -17.908, 15.384], [9.905, -10.796, 18.068], [12.248, -13.121, 18.134], [15.306, -11.925, 18.128], [11.565, -16.195, 18.062], [14.779, -15.179, 18.098], [17.771, -14.222, 18.059], [13.852, -18.35, 18.065], [16.979, -17.407, 18.005], [20.048, -16.635, 18.049], [12.899, -9.841, 18.072], [19.166, -19.641, 18.026], [18.46, -11.121, 18.068], [11.229, -9.388, 20.642], [13.556, -11.627, 20.642], [16.659, -10.731, 20.642], [12.78, -14.762, 20.642], [15.883, -13.866, 20.642], [18.986, -12.971, 20.642], [15.108, -17.001, 20.642], [18.21, -16.106, 20.642], [10.453, -12.523, 20.642], [17.435, -19.241, 20.642], [20.537, -18.345, 20.642], [12.005, -17.897, 20.642], [9.936, -10.731, 23.205], [12.263, -12.971, 23.205], [15.366, -12.075, 23.205], [11.488, -16.106, 23.205], [14.59, -15.21, 23.205], [17.693, -14.314, 23.205], [13.815, -18.345, 23.205], [16.918, -17.449, 23.205], [20.02, -16.553, 23.205], [13.039, -9.836, 23.205], [19.245, -19.688, 23.205], [18.469, -11.179, 23.205]]}, "work_of_adhesion_is_capped": "The calculated work to part is larger than the metal's own work of cohesion, so the work of adhesion is the latter. The work to part is the interface's, and a margin of under about 0.1 J/m² doesn't settle which would break first.", "notes_on_the_results": {"warnings": ["The first layer's atoms have moved sideways against one another by 1.0 Å in rms, so that layer has turned or rearranged under the rest of the film, and the results are for that structure. In PET-MAD this placing takes 2.78 J/m² to part, against a median of 2.72 for all 16.", "Relaxed from where they part, the two sides would give 3.06 J/m². The work to part is less, since a side lies lower when it's relaxed as it was first made."]}, "run_times": ["search of a film's placings with PET-MAD (126 atoms): 79 s on 16 vCPUs (Intel Xeon).", "r²SCAN+rVV10 relaxation of a slab, 5 runs (48 to 126 atoms): 55 to 453 s each on 16 vCPUs (AMD EPYC, Intel Xeon)."]}